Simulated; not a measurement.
{"formula": "Ag5SbS4", "space_group": "Cmc2_1", "property": "point defect", "of": {"defect": "Ag vacancy", "site": ["Ag", "8b", 0.1927, 0.0592, 0.3485]}, "method": {"name": "HSE06 supercell at one k-point, with the atoms held where r²SCAN left them after a search in PBEsol, and corrected for its size", "program": "VASP 6.6.1, with our DFT code for the band gap and the permittivities, and pydefect 0.10.1 for the correction"}, "notes": ["A shallow level's depth isn't the hybrid's own, since the model takes its mass and permittivity from the study in r²SCAN.", "The remaining notes are on the crystal's structure and ground state.", "r²SCAN puts Cu's and Ag's filled d levels too high, so such a compound's gap is typically 0.6 to 1.1 eV too narrow, and can close."], "caution": "Some of these results are doubtful; see the notes after them.", "values": {"host_band_gap_eV": 1.56, "stable_charges": [0, -1], "transition_levels": [{"charges": "0/-1", "above_valence_band_eV": 0.04, "below_conduction_band_eV": 1.52, "kind": "shallow acceptor"}]}, "structure": {"cell": {"a": 7.79, "b": 12.387, "c": 8.811}, "sites": [["Ag", "4a", 0, 0.1426, 0], ["Ag", "8b", 0.1927, 0.0592, 0.3485], ["Ag", "8b", 0.1845, 0.3776, 0.161], ["Sb", "4a", 0, 0.3267, 0.5645], ["S", "4a", 0, 0.0254, 0.6522], ["S", "4a", 0, 0.4843, 0.9713], ["S", "8b", 0.2318, 0.2659, 0.3974]], "relaxed_in": "r²SCAN", "starting_structure": "a measured one from the Crystallography Open Database"}, "ground_state": {"method": "r²SCAN", "program": "our DFT code", "energy_above_hull_meV_per_atom": 8, "magnetic_order": "none"}, "notes_on_the_results": {"notes": ["Charges from +1 to −1 were calculated, in a supercell of 60 atoms whose images lie 11.5 Å apart. There, at one mean-value k-point, away from Γ, VASP relaxed 13 defect structures with PBEsol, and then, with r²SCAN, the best at each charge that the defect held. A relaxation stops, often at its first step in the second functional, once it is predicted to gain under 4 meV more in the first or 8 meV in the second, and that gain is counted. One that runs out of steps may have up to 50 meV left. The size correction (after Kumagai and Oba) uses a static permittivity taken as 15.2 to 19.0 by axis. In our DFT code's perturbation theory with r²SCAN a polar vibration is too near zero in frequency to fix the permittivity, and that vibration is taken as real and very soft. Of three sites it is on the one that is lowest at a charge of −1, by 0.01 and 0.40 eV in PBEsol. Its other charges were started only there, and on another site its levels may differ.", "VASP then ran HSE06 on two of the defect's structures and on the perfect cell, with the atoms held. Those are the states that were stable in r²SCAN or might become so, and the hybrid hasn't tested any other charge. The valence-band top is the perfect cell's highest level, moved by r²SCAN's step from its k-point to the true top, and the gap of 1.6 eV is HSE06's by our DFT code. These values leave out spin–orbit coupling, which narrows the ground state's gap by 0.03 eV.", "As the Fermi level rises through the gap, the defect's charge goes from 0 to −1. (0/−1) is shallow: no deeper state of its hole was found, and a hydrogen-like model with a calculated band mass of 0.89 free-electron masses binds it by roughly 0.043 eV. No positive state was found to be stable in the gap.", "Counting from the valence-band top, the study from r²SCAN's energies, in the same gap, has (0/−1) shallow, about 0.043 eV from the valence-band top by a hydrogen-like model.", "At a charge of −1, its 3 nearest S (at first 2.52 to 2.68 Å away) move by under 0.05 Å on average, and its 3 nearest Ag (at first 2.95 to 3.02 Å away) move by 0.3 to 0.8 Å inwards.", "In HSE06 some of the charge is in a band at a charge of 0, so that state is left out.", "These further numbers aren't settled. A state at a charge of 0 isn't counted, since some of the charge is in a band. If it is counted, then by HSE06's own states, at 0 and −1, (0/−1) lies 0.15 eV above the valence-band top. The energy of so spread a hole depends on the cell. At its one k-point, the perfect crystal's highest filled level lies 0.04 eV below the valence-band top, and the hole gains up to 0.10 eV by exchange with itself."], "on_the_method": {"known_error": "This sort of defect wasn't checked systematically, but donors' levels deeper than 0.1 eV were 0.3 eV from measured ones on average, and anion vacancies' 0.5 eV."}}, "run_times": {"this_property": ["Our DFT code, r²SCAN single point (20 atoms, 36 k-points): 21 s on 4 vCPUs (AMD EPYC).", "Our DFT code, HSE06 single point with band energies (20 atoms, 45 k-points, bands at 1 k-point): 5.5 min on 16 vCPUs (AMD EPYC).", "Our DFT code, r²SCAN single point with band energies (20 atoms, 48 k-points, bands at 4 k-points): 32 s on 4 vCPUs (AMD EPYC).", "Our DFT code, r²SCAN DFPT Γ-point phonons, permittivity and Born charges with their ground state (20 atoms, 60 k-points, further k-points of its own for the field's response): 5.0 min on 16 vCPUs (AMD EPYC).", "Our DFT code, r²SCAN DFPT Γ-point phonons with their ground state (20 atoms, 240 k-points): 7.7 min on 16 vCPUs (AMD EPYC).", "pydefect, finite-size charge corrections, 13 runs: 2 s each on 4 vCPUs (AMD EPYC), summing to 26 s.", "Its runs, timed or not, include those on the perfect crystal, and the semilocal search for the defect's structures."]}}